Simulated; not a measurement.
{"formula": "SrGaAlSe4", "space_group": "P4/nbm", "property": "lattice thermal conductivity", "of": {"temperature_K": 300}, "method": {"name": "the phonons' Boltzmann equation with three-phonon, four-phonon and isotope scattering, and wave-like tunnelling between branches, on forces from r²SCAN+rVV10", "program": "The DFT code, phono3py 4.13 and FourPhonon 1.3, with our own scripts for the force constants", "known_error": "In our test of r²SCAN near 300 K on 44 crystals that are bonded in three dimensions, it lay typically 13% above single crystals' measured values and 50% above polycrystals', and one in ten was off by a factor of 2."}, "notes": ["The crystal is taken as perfectly ordered, and any mixing of its elements on one kind of site, as in a solid solution, would usually lower the conductivity, and greatly if their masses differ widely.", "The conductivity is a mean over directions, for the perfect lattice as it is at 0 K, whether or not that survives to this temperature.", "The force constants were fitted to the forces in 72 randomly displaced supercells, with Born charges found by perturbation theory with r²SCAN.", "The strongest bonds set the cubic forces' share, which says little of a loosely held atom.", "The carriers' medians are weighted by the heat that each mode carries, and that of the free path needn't be the product of the other two. These medians follow whichever modes still carry the heat, so more scattering can raise them.", "The carriers' speed along a direction is only its part that way, and the figures that name no direction are of the mean.", "Branches are counted from the lowest at each wavevector.", "The phonons' mesh has 729 wavevectors, and a listed mode's share of the heat is that of all its equivalent wavevectors together. The modes nearest Γ also stand for the longer waves that the mesh misses, so their shares, and those of the lowest frequencies, depend on the mesh.", "Tunnelling between branches is in the conductivity, and is left out of the shares of the heat and of the medians.", "Wavevectors q are in the reciprocal axes of the conventional cell.", "The remaining notes are on the crystal's structure and ground state.", "The gap in r²SCAN+rVV10 is typically 20 to 30% too narrow, by our tests."], "values": {"conductivity_W_per_m_K": 2.9, "conductivity_by_axis_W_per_m_K": {"a": 2.0, "b": 2.0, "c": 4.5}, "isotopically_pure_conductivity_W_per_m_K": 2.9, "conductivity_in_100_nm_grains_W_per_m_K": 2.0, "conductivity_by_axis_within_one_100_nm_grain_W_per_m_K": {"a": 1.5, "b": 1.5, "c": 3.1}, "frequency_below_which_heat_is_carried_in_100_nm_grains_cm-1": {"50%": 56, "90%": 147}, "percent_of_heat_by_the_lowest_three_branches_in_100_nm_grains": 48, "lattice_thermal_diffusivity_mm2_per_s": 2.0, "isochoric_heat_capacity_MJ_per_m3_K": 1.46, "heat_carriers": {"median_free_path_nm": 24, "median_speed_km_per_s": 2.0, "median_lifetime_ps": 12, "percent_of_heat_capacity_that_carries_half_the_heat": 1.5}, "heat_carriers_along_the_best_direction": {"median_speed_km_per_s": 1.7, "median_lifetime_ps": 12, "percent_of_heat_capacity_that_carries_half_the_heat": 1.1}, "heat_carriers_along_the_worst_direction": {"median_speed_km_per_s": 1.3, "median_lifetime_ps": 12, "percent_of_heat_capacity_that_carries_half_the_heat": 0.82}, "frequency_below_which_heat_is_carried_cm-1": {"50%": 44, "90%": 129}, "percent_of_heat_by_frequency_cm-1": {"0 to 20": 13, "20 to 40": 31, "40 to 60": 21, "60 to 80": 10, "80 to 100": 9, "100 to 120": 4, "120 to 140": 3, "140 to 160": 3, "160 to 180": 0, "180 to 200": 1, "over 200": 4}, "percent_of_heat_by_branch": {"1": 16, "2": 22, "3": 23, "4": 6, "5": 3, "6": 2, "7 to 42": 28}, "modes_that_carry_the_most_heat": [{"branch": 3, "at": "q = (0, 0, 1/9)", "equivalent_wavevectors": 2, "frequency_cm-1": 28, "speed_km_per_s": 4.6, "lifetime_ps": 94, "percent_of_heat": 5.0}, {"branch": 3, "at": "q = (1/9, 0, 1/9)", "equivalent_wavevectors": 8, "frequency_cm-1": 32, "speed_km_per_s": 4.2, "lifetime_ps": 37, "percent_of_heat": 4.9}, {"branch": 3, "at": "q = (1/9, 1/9, 1/9)", "equivalent_wavevectors": 8, "frequency_cm-1": 35, "speed_km_per_s": 3.9, "lifetime_ps": 22, "percent_of_heat": 2.2}, {"branch": 2, "at": "q = (1/9, 0, 0)", "equivalent_wavevectors": 4, "frequency_cm-1": 11, "speed_km_per_s": 2.2, "lifetime_ps": 110, "percent_of_heat": 2.1}, {"branch": 1, "at": "q = (1/9, 0, 0)", "equivalent_wavevectors": 4, "frequency_cm-1": 10, "speed_km_per_s": 2.1, "lifetime_ps": 110, "percent_of_heat": 1.8}, {"branch": 2, "at": "q = (1/9, 0, 1/9)", "equivalent_wavevectors": 8, "frequency_cm-1": 18, "speed_km_per_s": 2.4, "lifetime_ps": 41, "percent_of_heat": 1.8}, {"branch": 2, "at": "q = (1/9, 1/9, 1/9)", "equivalent_wavevectors": 8, "frequency_cm-1": 22, "speed_km_per_s": 2.4, "lifetime_ps": 48, "percent_of_heat": 1.8}, {"branch": 3, "at": "q = (1/9, 0, 0)", "equivalent_wavevectors": 4, "frequency_cm-1": 17, "speed_km_per_s": 3.5, "lifetime_ps": 38, "percent_of_heat": 1.7}], "heat_capacity_weighted_anharmonic_linewidth_percent_of_frequency": 1.2, "cubic_forces_at_classical_thermal_displacements_percent_of_harmonic": 17, "four_phonon_percent_of_heat_carrying_phonons_scattering": 8, "tunnelling_percent_of_conductivity": 4}, "structure": {"origin_choice": 2, "cell": {"a": 7.733, "c": 6.201}, "sites": [["Sr", "2a", 0.25, 0.25, 0], ["Ga", "2d", 0.75, 0.25, 0.5], ["Al", "2c", 0.75, 0.25, 0], ["Se", "8m", 0.0814, 0.9186, 0.2468]], "relaxed_in": "r²SCAN+rVV10", "starting_structure": "a calculated one, made by putting other elements into a structure from the Materials Project or the Crystallography Open Database and relaxing it with the learned potential PET-OMat"}, "ground_state": {"method": "r²SCAN+rVV10", "program": "dft", "energy_above_hull_meV_per_atom": 8, "magnetic_order": "none"}, "notes_on_the_results": {"notes": ["The conductivity would be 9% higher without four-phonon scattering, and unchanged in the relaxation-time approximation.", "Our own correction for the longest sound waves, which phono3py's mesh samples poorly, gives 11% of the conductivity.", "The grains' walls are taken to scatter every phonon. The conductivity in grains includes 0.12 W/(m K) of tunnelling, which was calculated again with the walls' scattering added to the modes' widths. The values by axis within one grain include tunnelling.", "Tunnelling isn't calculated again for the mean values without four-phonon scattering and with one isotope of each element, but is held at 0.12 W/(m K).", "By the fitted force constants, the lowest optical mode at Γ is 50 cm⁻¹, with 70% of its kinetic energy on Sr and 30% on Se; and the lowest mode of the waves that double the cell, at X, is 42 cm⁻¹, moving the atoms mostly perpendicular to c, with 60% of its kinetic energy on Se, 20% on Sr and 15% on Ga. A mode can be low because its atoms are heavy, so these shares needn't show which atom is held most loosely.", "A separate calculation of its harmonic spectrum, by frozen waves, found no imaginary mode at its own wavevectors."]}, "run_times": {"this_property": ["Drawing of randomly displaced supercells: 1 s on 4 vCPUs (Intel Xeon).", "r²SCAN+rVV10 single point, 76 runs: from 8 s (56 atoms, 4 k-points) to 36 s (70 atoms, 9 k-points) on 16 vCPUs, summing to 22 min.", "r²SCAN DFPT permittivity and Born charges with their ground state (14 atoms, 48 k-points, further k-points of its own for the field's response): 18 s on 16 vCPUs (Intel Xeon).", "phono3py and FourPhonon, phonon Boltzmann transport with three-phonon scattering and randomly sampled four-phonon processes, after a fit of force constants to given forces (14 atoms, 729 three-phonon q-points): 3.8 min on 16 vCPUs (Intel Xeon).", "Together these used 7.0 vCPU-hours."]}}